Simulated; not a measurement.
{"formula": "MoTeSe", "space_group": "P-3m1", "property": "relaxed structure and formation energy", "method": {"name": "r²SCAN+rVV10", "program": "dft", "known_error": "On layered crystals in our tests, it missed measured formation enthalpies by 0.08 eV per atom and volumes by 1.9% on average. Its competing phases and elements may have used any of our builds. Put on one zero, their energies agreed within 0.13 meV per atom in nine of ten, but about one magnetic run in fifty ended in another state."}, "notes": ["The values with spin–orbit coupling rest on a further run, with no atom moved. All the others leave it out.", "The hull is built from a list of measured and predicted phases of these elements, in the same method. Most of those were relaxed by a learned potential and then loosely by DFT, which in a few left the potential's cell as it was.", "In our tests the cohesive energies of 22 transition metals missed by 0.4 eV per atom on average, and a compound carries its elements' errors in proportion.", "The formation energy is relative to bcc Mo, trigonal Te and trigonal Se.", "Without spin–orbit coupling, a narrow gap in r²SCAN+rVV10 of a compound of Sb, Te, Hg or Tl can be too wide as well as too narrow."], "caution": "Some of these results are doubtful; see the notes after them.", "structure": {"cell": {"a": 3.422, "c": 13.659}, "sites": [["Mo", "2d", "1/3", "2/3", 0.2341], ["Te", "2d", "1/3", "2/3", 0.6303], ["Se", "2d", "1/3", "2/3", 0.8834]], "relaxed_in": "r²SCAN+rVV10", "before_relaxation": {"source": "a calculated one from the Materials Project", "space_group": "P-3m1", "cell": {"a": 3.439, "c": 14.245}, "sites": [["Mo", "2d", "1/3", "2/3", 0.2437], ["Te", "2d", "1/3", "2/3", 0.6252], ["Se", "2d", "1/3", "2/3", 0.8698]]}}, "values": {"formation_energy_eV_per_atom": -0.501, "energy_above_hull_meV_per_atom": 29, "cohesive_energy_eV_per_atom": 4.24, "band_gap_eV": 0.59, "gap_is_direct": false, "least_direct_gap_eV": 1.3, "density_g_per_cm3": 7.25, "volume_Å3_per_atom": 23.09, "magnetic_order": "none", "formation_energy_with_spin_orbit_eV_per_atom": -0.495, "band_gap_with_spin_orbit_eV": 0.59, "least_direct_gap_with_spin_orbit_eV": 1.23, "dimensions_of_bonding": 2, "is_polar": false, "nearest_neighbours_Å": {"Mo–Se": 2.55, "Mo–Te": 2.71}, "neighbours": {"Mo": "3 Se at 2.55 Å and 3 Te at 2.71 Å [MoSe₃Te₃ trigonal prism]", "Te": "3 Mo at 2.71 Å", "Se": "3 Mo at 2.55 Å"}, "shortest_distances_of_other_pairs_Å": {"Mo–Mo": 3.42}, "lowest_mixture_of_other_formulas": [{"formula": "MoTe2", "space_group": "P6_3/mmc", "share_of_atoms": 0.5, "formation_energy_eV_per_atom": -0.306, "structure_is_from": "the Materials Project"}, {"formula": "MoSe2", "space_group": "R3m", "share_of_atoms": 0.5, "formation_energy_eV_per_atom": -0.754, "structure_is_from": "the Materials Project"}], "energy_above_that_mixture_meV_per_atom": 29}, "notes_on_the_results": {"notes": ["DFT reaches this structure both by itself and after a learned potential has taken the relaxation's first steps. No distortion of lower symmetry was looked for, except any that an order of spins or orbitals brings, so the crystal may be unstable against one.", "With a gap as narrow as this crystal's, r²SCAN+rVV10 can put the wrong valley lowest, as it does in Ge.", "Through its 3 Te and 3 Se, Mo shares edges with 6 Mo.", "The strongest bonds, judged by their lengths, form layers, and the shortest contact between those is Se–Se at 3.75 Å.", "Another structure of this formula, one from the Materials Project in space group P-3m1 too but with its atoms arranged differently, lies 23 meV per atom above the crystal.", "Not all of this formula's structures in our list were calculated, and another may lie nearer to the crystal in energy than the one that is 23 meV per atom higher.", "No moments survive from a start with parallel spins.", "The band gap is indirect, from Γ to a point near k = (0.2, 0.19, 0). The least direct gap lies at K. Here k is in the reciprocal axes of the conventional cell."]}, "run_times": {"relaxation_and_ground_state": ["r²SCAN+rVV10 single point, 5 runs (6 atoms): from 5 s (144 k-points) to 22 s (98 k-points, spin-polarised) on 4 vCPUs, summing to 62 s.", "r²SCAN+rVV10 relaxation, 4 runs (6 atoms): from 5 s (98 k-points, 2 steps) to 21 s (288 k-points, 2 steps) on 4 vCPUs, summing to 54 s.", "r²SCAN+rVV10 single point with band energies, 3 runs (6 atoms, 225 k-points): from 6 s (bands at 21 k-points) to 17 s (bands at 15 k-points) on 4 vCPUs, summing to 30 s.", "r²SCAN+rVV10+SOC single point with band energies (6 atoms, 144 k-points, bands at 9 k-points): 14 s on 4 vCPUs (Intel Xeon 6975P-C).", "Together these used 11 vCPU-minutes."]}}